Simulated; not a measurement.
{"formula": "ZnIn2SnP4", "space_group": "I-42m", "property": "point defect", "of": {"defect": "Zr on In's site"}, "method": {"name": "HSE06 supercell at one k-point, with the atoms held where r²SCAN left them after a search in PBEsol, and corrected for its size", "program": "VASP 6.6.1, with our DFT code for the band gap and the permittivities, our DFT code for the step to the valence-band top, and pydefect 0.10.1 for the correction", "known_error": "Twenty donors' levels were 0.13 eV from measured ones on average, but the eight deeper than 0.1 eV were 0.3 off and the worst 1.2. Any check of this hybrid's levels against measurement, here or in the notes, used r²SCAN's step from the supercell's highest filled level to the valence-band top. None was repeated with the hybrid's own step, which is used here. That step is calculated in our DFT code, and is taken to be the same in VASP."}, "notes": ["Where Zr has a partly filled d or f shell, its levels are less sure, since its structures and spins come from semilocal functionals, and a hybrid too can misplace such a shell.", "Only the nearest neighbours are listed, so longer bonds may be left out."], "structure": {"cell": {"a": 5.775, "c": 11.587}, "sites": [["Zn", "2a", 0, 0, 0], ["In", "4d", 0, 0.5, 0.25], ["Sn", "2b", 0, 0, 0.5], ["P", "8i", 0.2401, 0.2401, 0.1189]], "relaxed_in": "r²SCAN", "starting_structure": "a calculated one, made by putting other elements into a structure from the Materials Project or the Crystallography Open Database and relaxing it with the learned potential PET-OMat"}, "values": {"host_band_gap_eV": 1.46, "stable_charges": [1, 0], "further_charges_may_be_stable": true, "transition_levels": [{"charges": "+1/0", "above_valence_band_eV": 1.13, "below_conduction_band_eV": 0.33}]}, "ground_state": {"method": "r²SCAN", "program": "our DFT code", "energy_above_hull_meV_per_atom": 8, "magnetic_order": "none"}, "notes_on_the_results": {"notes": ["Charges from +1 to −3 were calculated, in a supercell of 48 atoms whose images lie 10.8 Å apart. There, at one mean-value k-point, away from Γ, VASP relaxed 19 defect structures with PBEsol, and then, with r²SCAN, the best at each charge that the defect held. A relaxation stops, often at its first step in the second functional, once it is predicted to gain under 4 meV more in the first or 8 meV in the second, and that gain is counted. One that runs out of steps may have up to 50 meV left. The size correction (after Kumagai and Oba) uses a static permittivity of 12.8.", "VASP then ran HSE06 on four of the defect's structures and on the perfect cell, with the atoms held. Those are the states that were stable in r²SCAN or might become so, with any other spin that lay lowest in PBEsol but that neither of the two could hold, and the hybrid hasn't tested any other charge. The valence-band top is the perfect cell's highest level, moved by HSE06's own step from its k-point to the true top, and the gap of 1.5 eV is HSE06's by our DFT code. These values leave out spin–orbit coupling, which narrows the ground state's gap by 0.03 eV. The step from the perfect cell's highest filled level to the valence-band top is 0.49 eV, by two HSE06 runs in our DFT code on r²SCAN's structures: the perfect supercell at its one k-point, and the crystal's own cell on a k-mesh. Having only one k-point shifts that level, usually downwards through the exact exchange, and counting the step from it cancels that error.", "As the Fermi level rises through the gap, the defect's charge goes from +1 to 0. (+1/0) lies 1.13 eV above the valence-band top and 0.33 eV below the conduction-band bottom. No negative state was found to be stable in the gap (but no starting structure put a second electron into the first one's distortion).", "Counting from the valence-band top, the study from r²SCAN's energies, in the same gap, has (+1/0) at 1.12 eV. That study's energy at a charge of 0 isn't plain r²SCAN's, whose self-interaction tends to spread a carrier. The trapped electron's energy is taken from its orbital, as calculated in the same structure without that carrier.", "At a charge of +1, it has 4 P at 2.55 Å, where In had 4 P at 2.55 Å. At a charge of 0, with one unpaired electron and 72% of the atoms' spin on one Zr, it has 4 P at 2.56 Å, where In had 4 P at 2.55 Å.", "With self-interaction taken out, the study in r²SCAN traps an electron 0.34 eV from the conduction-band bottom, at a charge of 0. Methods can differ by half an eV or more on such a carrier, even on one structure.", "The remaining notes are on the crystal's structure and ground state.", "At its size, the gap in r²SCAN is typically 20 to 40% too narrow, by our tests, and can be under half the real one."]}, "run_times": {"this_property": ["Our DFT code, r²SCAN single point (8 atoms, 75 k-points): 7 s on 4 vCPUs (AMD EPYC).", "Our DFT code, HSE06 single point with band energies (8 atoms, 75 k-points, bands at 3 k-points): 55 s on 16 vCPUs (AMD EPYC).", "Our DFT code, r²SCAN single point with band energies (8 atoms, 5×5×5 k-mesh, bands at 4 k-points): 8 s on 4 vCPUs (AMD EPYC).", "Our DFT code, r²SCAN DFPT Γ-point phonons, permittivity and Born charges with their ground state (8 atoms, 147 k-points, 8×8×8 k-mesh for the density and further k-points of its own for the field's response): 92 s on 16 vCPUs (AMD EPYC).", "pydefect, finite-size charge corrections, 31 runs: 2 to 4 s each on 4 vCPUs (AMD EPYC), summing to 89 s.", "Our DFT code, HSE06 single point of the perfect supercell for the step to the valence-band top (48 atoms, 1 k-point): 40 s on 16 vCPUs (Intel Xeon).", "Our DFT code, HSE06 single point with band edges for the step to the valence-band top (8 atoms, 125 k-points): 26 s on 16 vCPUs (Intel Xeon).", "Its runs, timed or not, include those on the perfect crystal, and the semilocal search for the defect's structures."]}}